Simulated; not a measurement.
{"formula": "SrRhSn4", "space_group": "Cmcm", "property": "orbital make-up of the electronic states", "method": {"name": "r²SCAN, with Löwdin's projections of the states", "program": "our DFT code", "known_error": "In our tests on 61 crystals, our DFT code and VASP agreed within 0.05 eV on a centre and 1 point on a share nine times in ten, but another choice of orbitals often changes a share by 10 to 60% of itself, and typically moves a centre by 0.1 eV, or by 0.3 for an early metal's d and 0.7 for a metal's p."}, "notes": ["Our DFT code projects the states on free atoms' orbitals, made orthogonal by Löwdin's method, and our own script averages over energy, so counts and shares are approximate.", "A shell's centre is the mean energy of the middle 80% of its filled states, over all its element's atoms, and its marks are the means around their 10% and 90% points. Its count includes its share of the bonds, so a formally empty shell has one too.", "Energies are from the Fermi level, and states are counted down to −12 eV, or −17 for Sn 5s and Sn 5p. A shell may have gaps between its marks, so its centre is a mean and needn't be a level. Weight in a distant band can pull a mark far out, and the centre too.", "Densities of states are of both spins, and are converged to about 5%, except beside narrow peaks and in dips. Those at the Fermi level are averaged over about 0.1 eV, so beside a steep edge they take in its tail.", "The rest of the states lies in shells that aren't named, such as most elements' outer s, or in no orbital, as between the atoms. Most metals' empty p shells aren't projected on, so their neighbours' counts and shares take in part of that weight.", "The empty d shell of Sr is projected on for the shares, and not for the counts.", "The d shell of Sr is wide enough to take in part of the neighbours' states, so its weight at the Fermi level can be too high.", "These states are calculated without spin–orbit coupling, which would split Sn 5p."], "structure": {"cell": {"a": 4.544, "b": 17.831, "c": 7.402}, "sites": [["Sr", "4c", 0, 0.3803, 0.25], ["Rh", "4c", 0, 0.7127, 0.25], ["Sn", "4a", 0, 0, 0], ["Sn", "4c", 0, 0.5668, 0.25], ["Sn", "8f", 0, 0.1904, 0.0407]], "relaxed_in": "r²SCAN", "starting_structure": "a calculated one from the Alexandria database"}, "values": {"filled_shells": {"Rh 4d": {"electrons_per_atom": 8.5, "centre_eV": -2.76, "lower_mark_eV": -4.6, "upper_mark_eV": -1.3}, "Sn 5s": {"electrons_per_atom": 1.6, "centre_eV": -7.31, "lower_mark_eV": -9.9, "upper_mark_eV": -2.3}, "Sn 5p": {"electrons_per_atom": 2.7, "centre_eV": -3.17, "lower_mark_eV": -7.5, "upper_mark_eV": -0.8}}, "states_at_the_fermi_level_per_eV_per_atom": 0.41, "mean_states_per_eV_per_atom_in_ranges_from_the_fermi_level": {"−1.5 to 0 eV": 0.44, "−0.3 to 0 eV": 0.38, "0 to 0.3 eV": 0.4, "0 to 1.5 eV": 0.45}, "shares_at_the_fermi_level_percent": {"Sn 5p": 55, "Rh 4d": 18, "Sn 5s": 13, "Sr 4d": 9, "the rest": 5}, "states_at_the_fermi_level_per_eV_per_atom_of_its_element": {"Sr 4d": 0.23, "Rh 4d": 0.44, "Sn 5s": 0.08, "Sn 5p": 0.34}}, "ground_state": {"method": "r²SCAN", "program": "our DFT code", "energy_above_hull_meV_per_atom": 35, "magnetic_order": "none"}, "notes_on_the_results": {"notes": ["Within 1.5 eV of the Fermi level the density of states, per eV and atom and averaged over about 0.1 eV, is highest (0.59) at the lower end of that range. Within 1.5 eV of the Fermi level it is lowest (0.36) at +0.90 eV."]}, "run_times": {"this_property": ["Our DFT code, r²SCAN single point with density of states, 2 runs (12 atoms, 320 k-points, 2,025-point k-mesh for the density of states): 61 to 73 s each on 16 vCPUs.", "Of these, the runs added for the analysis of the shells (methods run: r²SCAN) used 16 vCPU-minutes.", "Of these, the runs added for the analysis of the Fermi level (methods run: r²SCAN) used 19 vCPU-minutes.", "A calculation may also rest on runs that weren't added for it."]}}